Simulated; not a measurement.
{"formula": "Mg14ZnSn", "space_group": "Amm2", "property": "orbital make-up of the electronic states", "method": {"name": "r²SCAN, with Löwdin's projections of the states", "program": "our DFT code", "known_error": "In our tests on 61 crystals, our DFT code and VASP agreed within 0.05 eV on a centre and 1 point on a share nine times in ten, but another choice of orbitals often changes a share by 10 to 60% of itself, and typically moves a centre by 0.1 eV, or by 0.3 for an early metal's d and 0.7 for a metal's p."}, "notes": ["Our DFT code projects the states on free atoms' orbitals, made orthogonal by Löwdin's method, and our own script averages over energy, so counts and shares are approximate.", "A shell's centre is the mean energy of the middle 80% of its filled states, over all its element's atoms, and its marks are the means around their 10% and 90% points. Its count includes its share of the bonds, so a formally empty shell has one too.", "In our tests against measurement (in arXiv:1505.05245 and arXiv:2007.11150), r²SCAN put the d states of Zn and Cd 1.6 to 3.2 eV too high.", "Energies are from the Fermi level, and states are counted down to −17 eV. A shell may have gaps between its marks, so its centre is a mean and needn't be a level. Weight in a distant band can pull a mark far out, and the centre too.", "Densities of states are of both spins, and are converged to about 5%, except beside narrow peaks and in dips. Those at the Fermi level are averaged over about 0.1 eV, so beside a steep edge they take in its tail.", "These states are calculated without spin–orbit coupling, which would split Sn 5p."], "caution": "Some of these results are doubtful; see the notes after them.", "values": {"filled_shells": {"Zn 3d": {"electrons_per_atom": 10.0, "centre_eV": -7.43, "lower_mark_eV": -7.5, "upper_mark_eV": -7.4}, "Sn 5s": {"electrons_per_atom": 1.9, "centre_eV": -7.54, "lower_mark_eV": -9.0, "upper_mark_eV": -2.8}, "Sn 5p": {"electrons_per_atom": 4.1, "centre_eV": -3.05, "lower_mark_eV": -5.7, "upper_mark_eV": -0.8}}, "states_at_the_fermi_level_per_eV_per_atom": 0.39, "mean_states_per_eV_per_atom_in_ranges_from_the_fermi_level": {"−1.5 to 0 eV": 0.36, "−0.3 to 0 eV": 0.37, "0 to 0.3 eV": 0.39, "0 to 1.5 eV": 0.41}, "shares_at_the_fermi_level_percent": {"Sn 5p": 9, "Sn 5s": 1, "the rest": 90}, "states_at_the_fermi_level_per_eV_per_atom_of_its_element": {"Zn 3d": 0.007, "Sn 5s": 0.054, "Sn 5p": 0.56}}, "structure": {"cell": {"a": 10.166, "b": 6.378, "c": 10.849}, "sites": [["Mg", "2a", 0, 0, 0], ["Mg", "2a", 0, 0, 0.4992], ["Mg", "4c", 0.2484, 0, 0.6698], ["Mg", "4c", 0.2539, 0, 0.168], ["Mg", "4d", 0, 0.2491, 0.2515], ["Mg", "4e", 0.5, 0.2497, 0.7483], ["Mg", "8f", 0.2581, 0.2448, 0.9203], ["Zn", "2b", 0.5, 0, 0.0061], ["Sn", "2b", 0.5, 0, 0.5015]], "relaxed_in": "r²SCAN", "starting_structure": "a calculated one from the Alexandria database"}, "ground_state": {"method": "r²SCAN", "program": "our DFT code", "energy_above_hull_meV_per_atom": 55, "magnetic_order": "none"}, "notes_on_the_results": {"notes": ["Within 1.5 eV of the Fermi level the density of states, per eV and atom and averaged over about 0.1 eV, is highest (0.46) at +0.85 eV. Within 1.5 eV of the Fermi level it is lowest (0.30) at −0.75 eV.", "The rest of the states lies in shells that aren't named, such as most elements' outer s, or in no orbital, as between the atoms. At the Fermi level it is so large that the named shells are a poor description. Most metals' empty p shells aren't projected on, so their neighbours' counts and shares take in part of that weight.", "The remaining notes are on the crystal's structure and ground state.", "Another structure of this formula, one from the Materials Project in space group P-6m2, lies 8 meV per atom below the crystal."]}, "run_times": {"this_property": ["Our DFT code, r²SCAN single point with density of states (16 atoms, 196 k-points, 1,008-point k-mesh for the density of states): 2.4 min on 16 vCPUs (Intel Xeon)."]}}